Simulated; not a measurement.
{"formula": "NaAlNpO5", "space_group": "C2/c", "property": "magnetic ground state among collinear orders", "method": {"name": "r²SCAN+U (U = 1 eV on Np)", "program": "dft", "known_error": "Our tests don't give its error for the magnetic order of a compound of Np or Pu, and it can choose the wrong order, or give one to a crystal that really has none."}, "notes": ["The moments are spins alone, and a site's is that within a sphere whose radius is about 0.4 of its atom's shortest bond.", "A label such as O2 counts that element's sites, in the structure's order.", "The values with spin–orbit coupling rest on a further run, with no atom moved and the spins started along c. All the others leave it out. A small change in an actinide's spin doesn't show that the coupling matters little.", "The moments on neptunium are the spins alone, without the orbital moment, which opposes the spin and is usually as large or larger. The real moments on neptunium, and their order, may be quite different, or they may vanish.", "With spin–orbit coupling a gap in r²SCAN+U is usually too narrow, so it needn't be nearer the real one than the gap without."], "caution": "Some of these results are doubtful; see the notes after them.", "structure": {"cell": {"a": 6.933, "b": 9.119, "c": 7.785, "beta": 115.43}, "sites": [["Na", "4e", 0, 0.3373, 0.25], ["Al", "4e", 0, 0.6871, 0.25], ["Np", "4a", 0, 0, 0], ["O", "4e", 0, 0.0837, 0.25], ["O", "8f", 0.1061, 0.2004, 0.6269], ["O", "8f", 0.1912, 0.4343, 0.9092]], "relaxed_in": "r²SCAN+U (U = 1 eV on Np)", "starting_structure": "a calculated one from the Alexandria database"}, "values": {"magnetic_order": "antiferromagnetic", "kind_of_order_is_decided_in_this_method": true, "net_moment_μB_per_formula_unit": 0.0, "site_moments_μB": {"Np": [1.04, -1.04], "O2": [0.04, -0.04], "O3": [0.04, -0.04]}, "with_spin_orbit": {"sizes_of_spin_moments_μB": {"Np": 0.96}}, "without_it_on_the_same_k_points": {"sizes_of_spin_moments_μB": {"Np": 1.04}}, "list_of_orders": [{"order": "the ground state's order (spins opposed in all of the Np–Np pairs at 3.89 Å and all at 5.73 Å)", "energy_meV_per_magnetic_atom": -5.6}, {"order": "spins opposed in all of the Np–Np pairs at 3.89 Å and half at 5.73 Å", "energy_meV_per_magnetic_atom": -5.3}, {"order": "spins opposed in all of the Np–Np pairs at 3.89 Å and none at 5.73 Å", "energy_meV_per_magnetic_atom": -5.2}, {"order": "spins opposed in half of the Np–Np pairs at 3.89 Å and all at 5.73 Å", "energy_meV_per_magnetic_atom": -2.7}, {"order": "parallel spins", "energy_meV_per_magnetic_atom": 0}]}, "ground_state": {"method": "r²SCAN+U", "program": "dft", "energy_above_hull_meV_per_atom": 82}, "notes_on_the_results": {"notes": ["By their coarse meshes of k-points, the list's energies can be several meV off.", "Spins are opposed in all of the Np–Np pairs at 3.89 Å. The spins form alternating (1 0 −1) layers, 3.1 Å apart.", "This is the lowest state found from nine collinear starts. The list's distances and energies, per Np, are from rougher runs with fewer k-points, on the structure relaxed from parallel spins. With the full k-points, and relaxed only where that promised a gain, this state lies 5.6 meV per Np below parallel spins. Relaxing this order promised next to no gain, so its structure is the one to which the parallel start relaxed. The list leaves out further states, from −2.4 up.", "The electrons with a U may settle in several states, and this is the lowest that a search found in this cell."]}}